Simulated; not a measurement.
{"reaction": "[Ru(C₂HO₄)(H₂O)₅]⁺ ⇌ [Ru(C₂O₄)(H₂O)₄] + H₂O + H⁺", "what": "Loss of a proton from Ru(II) with 1 × oxalate, at a net charge of +1", "ligand": {"name": "oxalate", "as_a_neutral_molecule": "C₂H₂O₄", "SMILES_without_its_movable_protons,_and_with_its_donors_numbered": "[O-:1]C(=[O:2])C([O-:3])=[O:4]"}, "about": "An equilibrium in water at 25 °C and infinite dilution, of the sort that decides what wet etches, cleans and polishes dissolve and keep in solution. A complex here has one central atom, and is given in its lowest form found, with whatever number of bound waters that has. Ions and ligands are crossed to fill series, so many of these species would really precipitate, polymerise or react further, or form too slowly to be seen, and none of that is considered.", "series": ["Loss of a proton from M(II) with 1 × oxalate, at a net charge of +1", "Loss of a proton from Ru(II) with 1 × L, at a net charge of +1", "Loss of a proton from Ru(II) with n × oxalate, at a net charge of +3 − 2n", "Loss of a proton from Ru(II) with 1 × oxalate, at a net charge of q"], "method": {"solvent": "There are two models of the water, both inside a continuum. The fuller one gives each solute 12 explicit outer waters, beyond any that are bound to its centre. The other has no outer waters. The continuum has no hydrogen bonds, and hydrates small or highly charged ions too weakly, so without outer waters a reaction that neutralises charge is often too favourable by many powers of ten.", "structures": "The learned potential OrbMol-v2, with a cheap continuum and corrections from DFT, searched the number of bound waters, the donors, the protons' places, the shape and the conformation. The lowest forms were then relaxed in B3LYP-D4 by PySCF, in C-PCM water with SMD's radii, with def2-SVP on H to F, def2-TZVP on heavier atoms (less the main groups' f functions), and diffuse functions on N, chalcogens and halogens. They were ranked by their free energy in ωB97M-V, the main method, less 8 kJ/mol for each bound water, which is our estimate of its gain from outer waters. The lowest was given outer waters, as were any close second and any likely form with one or two more bound waters, which may last only among outer ones. The lowest of those was then taken, by that method and the potential's vibrations, or by DFT's own where those were in doubt. It's used in every method. The model with no outer waters uses the form from which that cluster was begun, which needn't be its own lowest. Except under its clusters, a species is described below as it is with no outer waters.", "outer_waters": "The learned potential searched about 250 arrangements of the outer waters on that form, and B3LYP-D4 relaxed the whole of the likeliest cluster in which the solute keeps its protons and ligands. Its vibrations are from one-sided differences of DFT's forces, less the potential's estimate of their anharmonic error. A solute X has the chemical potential of X(H₂O)₁₂, less that of (H₂O)₁₂ at a twelfth of the liquid's concentration. One minimum so stands for the liquid's many arrangements. Bound waters may come off as it relaxes, which leaves more than 12 outer ones, and those further ones are subtracted at water's own chemical potential. The solute's conformation isn't searched again among the waters, so it may keep an inner hydrogen bond that they would really open. A free ligand, or an ion with only water's ligands, usually has the mean of two or three independent searches. Any CCSD(T) value with outer waters is ωB97M-V's, plus what CCSD(T) changes in the reaction without them, in which each proton is for this counted as H₃O⁺ less H₂O. There is none if a species has another form among the waters.", "free_energies": "All methods share the terms for nuclear motion: a rigid rotor with B3LYP-D4's unscaled harmonic vibrations, from differences of its forces, with Grimme's free-rotor entropy for modes under about 100 cm⁻¹. Small imaginary wavenumbers, which waters' nearly free turns often give, count as real. The terms include the spin's multiplicity and the symmetry number, which for a complex and its clusters is that of its donors on the nearest ideal polyhedron, halved if it's chiral and its ligand isn't. A linear complex has the whole molecule's, if that is larger. Other forms, conformers and orbital degeneracy aren't counted. Solutes are at 1 mol/L, and water is the pure liquid.", "energies": "Final energies are single points by PySCF, in the def2-TZVPD basis with density fitting, in SMD's continuum of water at 25 °C, with SMD18's radii for Br and I and at least 2 Å for each metal. Elements past Kr have def2's scalar-relativistic core potentials, and there is no other relativity, no spin–orbit coupling and no counterpoise correction. The second continuum is C-PCM, with 1.2 times the van der Waals radii (1.32 Å for H, and at least 2.4 Å for metals) and no surface tensions. The values in a vacuum are on the same structures. There most ions with two or more negative charges don't bind their last electrons, which only the basis holds in. CCSD(T) is a composite estimate of its basis limit in a vacuum, with ωB97M-V's solvation energy added: Hartree–Fock in quadruple zeta, MP2's correlation extrapolated from triple and quadruple zeta (both by PySCF), and Psi4's DLPNO-CCSD(T) less its local MP2 in triple zeta, with its normal cut-offs, but for a tight one on pairs and looser ones on triples. The bases are jun-cc-pV(n+d)Z for H, B to F and Al to Cl, cc-pwCVnZ for the d block, and aug-cc-pwCVnZ less its highest diffuse shell for the heavier p block, with core potentials from Cu on. The d block's outer cores and the heavier p block's d shells are correlated, and other cores are frozen. On 14 small reactions of ours, the local approximation was 0.014 eV (0.6% of their mean size) from canonical CCSD(T) on average, and at most 0.04 eV (3%), and bound every complex a little too weakly. ", "water": "With outer waters, a water molecule's chemical potential is the step from (H₂O)₁₂ to (H₂O)₁₃, by the means of about 16 searches of each. Without them, it's that of one molecule in the continuum, at 55.34 mol/L.", "protons": "With outer waters, the proton's chemical potential is calculated, as the step from (H₂O)₁₂ to H⁺(H₂O)₁₂. Without them it isn't calculated: its hydration free energy is −1112.5 kJ/mol, which Tissandier and colleagues derived from measurements (as given by Kelly, Cramer and Truhlar, J. Phys. Chem. B 111, 408).", "properties": "Charges, spins and Wiberg's bond orders are of ωB97M-V's orbitals in SMD, in intrinsic atomic orbitals that are built on the free atoms' Hartree–Fock orbitals. The frontier levels are that calculation's too, where the lowest empty one is often a diffuse state, and the dipole is about the centre of mass.", "tests": "Of 464 species that were searched again with twice the starts, 13 came out over 14 kJ/mol lower with outer waters, which is 2.5 powers of ten in a constant, and 13 as much higher. The largest fall was 25 kJ/mol. Of 925 searches of outer waters on ions that had several, 1 ended over 25 kJ/mol above their middle one, or the lower of two. Such a stray is left out, but wouldn't be noticed in a complex with a ligand, which nearly always has only one. In 189 reactions with no outer waters, ωB97M-V/def2-QZVPPD was 2.9 kJ/mol from the main method on average (4.2% of their free energies' mean size). In 189 reactions with no outer waters, ωB97M-V by Psi4 was 0.9 kJ/mol from the main method on average (1.3% of their free energies' mean size).", "runs": "The runs below include those on rival forms, whose warnings needn't apply to the forms that are used."}, "results": [{"model": "with 12 outer waters", "equation": "[Ru(C₂HO₄)(H₂O)₅]⁺ ⇌ [Ru(C₂O₄)(H₂O)₄] + H₂O + H⁺", "known_error": "Against 183 pKa values of complexes and oxoacids that were measured, or follow from measured constants, ωB97M-V's values with 12 outer waters were 1.6 powers of ten off on average (26% of their mean size), with a mean error of −0.3. The other methods' average misses were: PBE0-D3(BJ) 2.2, r²SCAN-D4 2.6, CCSD(T) 2.1 (on 81). Between like-charged cases that differ only in the ion or the ligand, the 1548 changes were off by 55% of their measured mean size, and 90% of the 1221 of a power of ten or more had the right sign. Within one oxidation state, the 563 changes were off by 80% of their measured mean size, and 85% of the 362 of a power of ten or more had the right sign. The check of ωB97M-V, whose marks were 2 powers of ten, 50% and 85%, was missed. For the 50 with this case's charges, the mean error was −0.1, with a standard deviation of 2.5. Too few have this ion or this ligand to give an error for those.", "scatter": "Independent searches of one solute's outer waters scatter by about 6 kJ/mol, which here is a standard deviation of about 1.4 in the value.", "pKa": {"ωB97M-V": 0.9, "PBE0-D3(BJ)": 0.1, "r²SCAN-D4": 0.4, "CCSD(T)": 0.6}, "agreement": "The 4 methods agree in sign, and span 0.8. They share the structures and the model of the water, whose errors aren't in that spread."}, {"model": "with no outer waters", "equation": "[Ru(C₂HO₄)(H₂O)₅]⁺ ⇌ [Ru(C₂O₄)(H₂O)₄] + H₂O + H⁺", "known_error": "Against 184 pKa values of complexes and oxoacids that were measured, or follow from measured constants, ωB97M-V's values with no outer waters were 3.7 powers of ten off on average (61% of their mean size), with a mean error of −1.6. The other methods' average misses were: PBE0-D3(BJ) 3.7, r²SCAN-D4 3.6, LC-ωPBE-D3(BJ) 3.8, CCSD(T) 4.3 (on 98). Between like-charged cases that differ only in the ion or the ligand, the 1583 changes were off by 91% of their measured mean size, and 87% of the 1256 of a power of ten or more had the right sign. Within one oxidation state, the 564 changes were off by 118% of their measured mean size, and 85% of the 363 of a power of ten or more had the right sign. The check of ωB97M-V, whose marks were 2 powers of ten, 50% and 85%, was missed. For the 50 with this case's charges, the mean error was −2.6, with a standard deviation of 3.1. Too few have this ion or this ligand to give an error for those.", "pKa": {"ωB97M-V": -3.0, "PBE0-D3(BJ)": 0.0, "r²SCAN-D4": -0.6, "LC-ωPBE-D3(BJ)": -0.8, "CCSD(T)": -1.6}, "agreement": "The 5 methods agree in sign, and span 3.0, or 100% of ωB97M-V's value. They share the structures and the model of the water, whose errors aren't in that spread.", "in_another_continuum": {"ωB97M-V in C-PCM": -0.9}}], "free_energy's_parts_kJ_per_mol": {"ωB97M-V energy in a vacuum": 1147.1, "ωB97M-V SMD solvation": 33.3, "the protons' cited hydration": -1112.5, "B3LYP-D4 nuclear motion, with spin and symmetry": -84.8, "total with no outer waters": -17.0, "ωB97M-V change to the model with outer waters": 22.1, "total with 12 outer waters": 5.1}, "species": [{"species": "[Ru(C₂HO₄)(H₂O)₅]⁺", "spin": "singlet", "spins_tried": ["singlet"], "coordination_number": 6, "shape": "octahedral", "opposite_each_other": ["H₂O and H₂O", "H₂O and H₂O", "H₂O and carboxyl O of C₂HO₄"], "bonds_to_the_centre": [{"donor": "carboxyl O of C₂HO₄", "B3LYP-D4_lengths_Å": [2.072], "ωB97M-V_bond_orders": [0.35]}, {"donor": "H₂O", "B3LYP-D4_lengths_Å": [2.132, 2.134, 2.137, 2.144, 2.15], "ωB97M-V_bond_orders": [0.31, 0.29, 0.29, 0.28, 0.27]}], "ωB97M-V_charges_e": {"Ru": 0.92, "C₂HO₄": -0.69, "H₂O, on average": 0.16}, "the_ligands'_movable_protons_are_on": {"carboxyl O": 1}, "most_positive_proton": {"on": "O", "ωB97M-V_charge_e": 0.435, "B3LYP-D4_bond_length_Å": 0.972}, "ωB97M-V_levels_eV": {"highest filled": -8.105, "lowest empty": 0.448}, "ωB97M-V_dipole_D": 17.71, "ωB97M-V_SMD_solvation_energy_kJ_per_mol": -382.9, "CCSD_T1_diagnostic": 0.0155, "B3LYP-D4_zero_point_energy_kJ_per_mol": 432.7, "symmetry_number": 4, "searched": {"relaxations by the learned potential": 220, "constitutions ranked by DFT": 16, "forms that DFT began to relax": 9}, "other_forms": [{"form": "[Ru(C₂HO₄)(H₂O)₄]⁺", "spin": "singlet", "shape": "octahedral", "donors": {"carboxyl O of C₂HO₄": 2, "H₂O": 4}, "the_ligands'_movable_protons_are_on": {"carboxyl O": 1}, "free_energy_above_it_with_no_outer_waters_kJ_per_mol": {"ωB97M-V": -1.5, "PBE0-D3(BJ)": 3.7, "r²SCAN-D4": -0.2, "LC-ωPBE-D3(BJ)": 0.9}}], "B3LYP-D4_atoms_Å": "Ru 0.000 0.000 0.000; O 2.198 -4.300 -0.104; C 0.993 -4.278 -0.233; O 0.275 -5.381 -0.394; C 0.143 -2.984 -0.229; O 0.790 -1.914 -0.076; O -1.092 -3.131 -0.377; O -0.709 2.029 0.045; O 1.986 0.671 0.449; O 0.409 0.241 -2.080; O -0.367 -0.243 2.091; O -1.995 -0.657 -0.363; H -0.668 -5.122 -0.479; H -0.190 2.618 0.618; H -1.625 2.116 0.359; H 2.599 -0.065 0.619; H 2.393 1.170 -0.279; H -0.274 0.741 -2.558; H 0.485 -0.604 -2.555; H -1.313 -0.244 2.315; H 0.023 0.457 2.641; H -1.883 -1.646 -0.430; H -2.344 -0.367 -1.222", "forms_compared_with_outer_waters": {"about": "Each is from its own search, and as DFT left it. Their free energies are by ωB97M-V and the learned potential's vibrations, and are unsure by about 10 kJ/mol. ", "forms": [{"form": "[Ru(C₂HO₄)(H₂O)₅]⁺", "spin": "singlet", "shape": "octahedral", "donors": {"carboxyl O of C₂HO₄": 1, "H₂O": 5}, "the_ligands'_movable_protons_are_on": {"carboxyl O": 1}, "free_energy_kJ_per_mol": 0}, {"form": "[Ru(C₂HO₄)(H₂O)₄]⁺", "spin": "singlet", "shape": "octahedral", "donors": {"carboxyl O of C₂HO₄": 2, "H₂O": 4}, "the_ligands'_movable_protons_are_on": {"carboxyl O": 1}, "free_energy_kJ_per_mol": 13}]}, "its_clusters_with_outer_waters": [{"hydrogen_bonds_given_to_the_outer_waters": 9, "hydrogen_bonds_taken_from_them": 7, "ωB97M-V_charge_on_them_e": 0.37, "B3LYP-D4_bonds_to_the_centre_Å": {"carboxyl O of C₂HO₄": [2.058], "H₂O": [2.14, 2.149, 2.15, 2.152, 2.152]}, "ωB97M-V_chemical_potential_less_that_with_no_outer_waters_kJ_per_mol": -30.9}], "the_first_cluster's_B3LYP-D4_atoms_Å": "Ru 0.000 0.000 0.000; O 2.347 -4.120 0.242; C 1.204 -4.203 -0.158; O 0.648 -5.358 -0.484; C 0.279 -2.982 -0.320; O 0.828 -1.882 -0.094; O -0.917 -3.206 -0.658; O -0.776 2.005 0.085; O 1.857 0.642 0.872; O 0.721 0.498 -1.965; O -0.650 -0.505 1.975; O -1.913 -0.697 -0.692; H -0.276 -5.193 -0.768; H -0.059 2.694 0.153; H -1.377 2.168 0.859; H 2.408 -0.147 1.124; H 2.393 1.160 0.227; H 0.070 1.069 -2.434; H 0.912 -0.291 -2.552; H -1.634 -0.422 2.028; H -0.291 0.167 2.601; H -1.782 -1.676 -0.714; H -2.184 -0.447 -1.613; O -3.328 -0.160 1.625; H -3.051 -0.315 0.696; H -3.807 -0.983 1.900; O 0.532 1.651 3.188; H 1.104 1.557 2.398; H -0.211 2.210 2.901; O -1.293 -2.607 -3.481; H -1.774 -1.754 -3.451; H -1.282 -2.916 -2.554; O 1.194 3.831 0.161; H 1.863 3.372 -0.396; H 0.962 4.636 -0.326; O -4.467 -2.535 2.324; H -3.839 -3.189 1.927; H -5.317 -2.705 1.891; O -2.611 -4.288 1.313; H -2.040 -3.940 0.596; H -2.974 -5.117 0.965; O -1.310 2.220 -2.607; H -1.221 3.109 -2.980; H -1.305 2.321 -1.626; O -2.326 2.328 2.261; H -2.840 1.494 2.169; H -2.977 3.044 2.216; O 3.217 -1.588 1.585; H 4.178 -1.610 1.465; H 2.874 -2.331 1.047; O 2.794 2.091 -1.229; H 3.635 2.067 -1.709; H 2.156 1.524 -1.726; O 1.249 -1.640 -3.442; H 0.350 -2.046 -3.552; H 1.553 -1.438 -4.340; O -2.579 -0.084 -3.242; H -3.530 0.018 -3.400; H -2.210 0.831 -3.185"}, {"species": "[Ru(C₂O₄)(H₂O)₄]", "spin": "singlet", "spins_tried": ["singlet"], "coordination_number": 6, "shape": "octahedral", "opposite_each_other": ["H₂O and H₂O", "H₂O and carboxyl O of C₂O₄", "H₂O and carboxyl O of C₂O₄"], "bonds_to_the_centre": [{"donor": "carboxyl O of C₂O₄", "B3LYP-D4_lengths_Å": [2.077, 2.079], "ωB97M-V_bond_orders": [0.37, 0.36]}, {"donor": "H₂O", "B3LYP-D4_lengths_Å": [2.14, 2.145, 2.168, 2.171], "ωB97M-V_bond_orders": [0.28, 0.28, 0.25, 0.25]}], "ωB97M-V_charges_e": {"Ru": 0.9, "C₂O₄": -1.53, "H₂O, on average": 0.16}, "most_positive_proton": {"on": "O", "ωB97M-V_charge_e": 0.435, "B3LYP-D4_bond_length_Å": 0.971}, "ωB97M-V_levels_eV": {"highest filled": -7.756, "lowest empty": 0.543}, "ωB97M-V_dipole_D": 26.78, "ωB97M-V_SMD_solvation_energy_kJ_per_mol": -318.9, "CCSD_T1_diagnostic": 0.0176, "B3LYP-D4_zero_point_energy_kJ_per_mol": 333.9, "symmetry_number": 2, "searched": {"relaxations by the learned potential": 660, "constitutions ranked by DFT": 44, "forms that DFT began to relax": 11}, "other_forms": [{"form": "[Ru(C₂O₄)(H₂O)₅]", "spin": "singlet", "shape": "octahedral", "donors": {"carboxyl O of C₂O₄": 1, "H₂O": 5}, "free_energy_above_it_with_no_outer_waters_kJ_per_mol": {"ωB97M-V": 33.3, "PBE0-D3(BJ)": 32.2, "r²SCAN-D4": 33.2, "LC-ωPBE-D3(BJ)": 37.2}}], "B3LYP-D4_harmonic_wavenumbers_cm⁻¹": "33 52 65 78 85 105 116 126 135 149 162 171 203 226 288 337 347 364 367 375 385 468 518 522 554 561 573 587 666 671 698 712 788 848 906 1324 1420 1591 1594 1597 1603 1650 1657 3724 3733 3734 3739 3796 3802 3805 3809", "B3LYP-D4_atoms_Å": "Ru 0.000 0.000 0.000; O -0.507 0.816 -1.841; C -0.191 0.103 -2.858; O -0.409 0.409 -4.038; C 0.521 -1.250 -2.527; O 0.712 -1.475 -1.280; O 0.855 -2.010 -3.446; O -0.741 1.628 1.225; O -1.873 -1.032 0.084; O 1.895 1.001 -0.099; O 0.612 -0.954 1.852; H -1.167 1.347 2.052; H -1.402 2.181 0.777; H -2.641 -0.437 0.092; H -2.010 -1.610 -0.686; H 2.605 0.519 0.356; H 1.880 1.878 0.319; H 0.420 -0.435 2.650; H 0.181 -1.811 2.002", "its_clusters_with_outer_waters": [{"hydrogen_bonds_given_to_the_outer_waters": 8, "hydrogen_bonds_taken_from_them": 5, "ωB97M-V_charge_on_them_e": 0.18, "B3LYP-D4_bonds_to_the_centre_Å": {"carboxyl O of C₂O₄": [2.086, 2.087], "H₂O": [2.144, 2.15, 2.163, 2.165]}, "ωB97M-V_chemical_potential_less_that_with_no_outer_waters_kJ_per_mol": -24.9}], "the_first_cluster's_B3LYP-D4_atoms_Å": "Ru 0.000 0.000 0.000; O 0.766 0.776 -1.778; C 1.401 -0.062 -2.510; O 2.044 0.229 -3.530; C 1.309 -1.549 -2.049; O 0.681 -1.732 -0.944; O 1.803 -2.442 -2.747; O -0.648 1.872 0.873; O -1.922 -0.243 -0.932; O 1.962 0.292 0.814; O -0.703 -0.951 1.811; H -0.806 1.784 1.840; H -1.474 2.198 0.440; H -2.483 -0.856 -0.404; H -2.383 0.626 -0.960; H 2.044 0.042 1.771; H 2.138 1.262 0.778; H -0.742 -0.307 2.549; H -1.605 -1.331 1.674; O 1.825 3.036 0.722; H 2.008 3.527 -0.114; H 0.871 2.804 0.676; O 2.016 4.314 -1.700; H 2.345 3.816 -2.496; H 2.368 5.212 -1.784; O -0.966 -3.823 -0.308; H -0.314 -3.136 -0.590; H -1.199 -4.297 -1.121; O -2.838 -2.179 0.745; H -3.670 -2.586 1.028; H -2.272 -2.901 0.362; O 1.715 3.028 3.483; H 1.537 3.905 3.855; H 1.854 3.180 2.520; O 2.667 2.907 -3.945; H 2.472 1.956 -3.766; H 1.895 3.197 -4.479; O -0.451 3.114 -2.448; H 0.003 2.248 -2.295; H 0.198 3.758 -2.096; O -2.578 2.443 -0.905; H -1.903 2.825 -1.524; H -3.355 3.020 -0.940; O 0.177 3.526 -5.118; H 0.001 4.451 -5.346; H -0.170 3.416 -4.200; O -0.357 1.270 3.541; H -0.955 1.459 4.280; H 0.367 1.951 3.595; O 2.090 -0.437 3.437; H 1.837 -1.377 3.288; H 1.260 -0.006 3.715; O 1.114 -2.892 2.578; H 0.706 -3.493 3.219; H 0.379 -2.316 2.264"}], "run_times": ["a search by a learned potential (OrbMol-v2, with a cheap continuum), with single points and forces by B3LYP-D4 in C-PCM water in PySCF, 3 runs (22 to 26 atoms): 353 to 518 s each on 16 vCPUs (AMD EPYC).", "relaxation of the likeliest forms by B3LYP-D4 in C-PCM water, in PySCF, 4 runs (20 to 23 atoms): 81 to 1,917 s each on 8 vCPUs (AMD EPYC).", "a search by a learned potential (OrbMol-v2, with a cheap continuum), with single points by B3LYP-D4 in C-PCM water in PySCF (3 atoms): 18 s on 8 vCPUs (AMD EPYC).", "relaxation of the likeliest forms by B3LYP-D4 in C-PCM water, in PySCF (3 atoms): 17 s on 4 vCPUs (AMD EPYC).", "vibrations by B3LYP-D4 in C-PCM water, in PySCF (3 atoms): 5 s on 4 vCPUs (AMD EPYC).", "def2-TZVPD single points in PySCF, in four functionals in SMD water, and in ωB97M-V also in C-PCM and a vacuum, 9 runs (3 to 23 atoms): 11 to 1,044 s each on 4 vCPUs (AMD EPYC, Intel Xeon).", "vibrations by B3LYP-D4 in C-PCM water, in PySCF, 4 runs (19 to 23 atoms): 419 to 685 s each on 16 vCPUs (AMD EPYC, Intel Xeon).", "a search of outer waters by a learned potential (OrbMol-v2, with a cheap continuum), 3 runs (55 to 59 atoms): 988 to 1,516 s each on 32 vCPUs (AMD EPYC).", "relaxation with outer waters by B3LYP-D4 in C-PCM water, in PySCF, 3 runs (55 to 59 atoms): 826 to 1,763 s each on 16 vCPUs (AMD EPYC, Intel Xeon).", "def2-TZVPD single points in PySCF, in three functionals in SMD water, 3 runs (55 to 59 atoms): 992 to 1,408 s each on 32 vCPUs (AMD EPYC).", "vibrations with outer waters by B3LYP-D4 in C-PCM water, in PySCF, 6 runs (55 to 59 atoms): 1,557 to 2,353 s each on 32 vCPUs (AMD EPYC, Intel Xeon).", "a search by a learned potential (OrbMol-v2, with a cheap continuum), with single points by B3LYP-D4 in C-PCM water in PySCF (22 atoms): 250 s on 16 vCPUs (AMD EPYC)."]}